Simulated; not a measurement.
{"formula": "ZnAl2O4", "space_group": "Fd-3m", "property": "a calculation that gave no result", "of": {"calculation": "a search for hops in a learned potential", "settings": {"ion": "O", "by": "interstitial"}}, "method": {"name": "a search for hops in a learned potential, for the crystal as relaxed in r²SCAN", "program": "UPET 0.3.1, and the DFT code"}, "notes": ["The remaining notes are on the crystal's structure and ground state.", "The gap in r²SCAN is typically 20 to 30% too narrow, by our tests."], "structure": {"origin_choice": 2, "cell": {"a": 8.079}, "sites": [["Zn", "8a", 0.125, 0.125, 0.125], ["Al", "16d", 0.5, 0.5, 0.5], ["O", "32e", 0.2641, 0.2641, 0.2641]], "relaxed_in": "r²SCAN", "starting_structure": "a measured one from the Crystallography Open Database"}, "ground_state": {"method": "r²SCAN", "program": "dft", "energy_above_hull_meV_per_atom": 0, "magnetic_order": "none"}, "notes_on_the_results": {"notes": ["No barrier is given for interstitial O, since the search in the learned potential failed to reach the saddle of a hop that may decide the barrier, and a second search, in PET-OMat, gave no sound path either. So DFT had no sound path to calculate. The search ran in the learned potential PET-MAD, in a supercell of 56 atoms that repeats every 8.1 Å, with the crystal's lattice held. The interstitial and its saddles were then relaxed again in a cell of 224 atoms (14.0 Å), whose energies are given. The potential has no notion of charge. The interstitial is at (0.30, 0.05, 0.05), with 1 Al at 1.82 Å, 1 Zn at 1.94 Å and 1 O at 1.43 Å. Energies are counted from the interstitial's lowest form. The lowest hops are one in which 2 atoms move together, by 0.81 and 0.81 Å, with its saddle at 0.17 eV; one in which 2 atoms move together, by 2.30 and 0.81 Å, at 0.92 eV; one in which 2 atoms move together, by 2.99 and 0.81 Å, at 0.93 eV; one in which 2 atoms move together, by 2.31 and 0.81 Å, at 0.93 eV. Of 15 candidate hops, 4 were followed to a saddle. As the potential relaxes them, without DFT, the hops that it followed to a saddle cross the crystal in all three directions at 0.92 eV, which is at best an upper limit. That figure doesn't count as a value. Halfway along, and roughly relaxed by the potential in the smaller cell, one hop whose saddle wasn't reached lies at 0.93 eV. The search broke down there, so that is no result. Its band had its highest image at 0.99 eV when given up, which is no result either. The search was then repeated with PET-OMat as the potential. As the potential relaxes them, without DFT, the hops that it followed to a saddle cross the crystal in all three directions at 0.76 eV. That figure doesn't count as a value. Every barrier, place, length and energy here, but the perfect crystal's, comes from structures that the learned potential relaxed and DFT didn't. Fixed settings of the search for hops, unless a run says otherwise: BFGS relaxes the defect's forms to 0.015 eV/Å or for 150 steps, whichever comes first. A band starts with 5 to 9 images between its ends, and has springs of 1 eV/Å² and the improved tangent. FIRE moves it to 0.3 eV/Å or for 25 steps, and then, with its top image climbing and looser limits for the others, to 0.04 eV/Å or for 80 steps. A band that passes a resting place is split there. A top image that hasn't settled is then moved on its own, by BFGS. A hop is given up if its ends relax to other places, if over 0.12 eV/Å is left on its top image, or if an atom jumps over 2.2 Å between images. In a larger cell BFGS relaxes each form and saddle to 0.01 eV/Å or for 110 steps, with a saddle kept from moving along its band. Any band still running 120 minutes into the search is stopped, and so is any relaxation at 180 minutes. Within one search, any second potential only recalculates the energies, with no atom moved, and its figures aren't given here."]}, "run_times": {"this_calculation": ["The learned potential PET-MAD, relaxations and nudged elastic bands for an interstitial's hops (57 atoms, at least 4 paths, minima and saddles relaxed again with 225 atoms): 16 min on 16 vCPUs (AMD EPYC).", "The learned potential PET-OMat, relaxations and nudged elastic bands for an interstitial's hops (57 atoms, at least 8 paths, minima and saddles relaxed again with 225 atoms): 16 min on 16 vCPUs (AMD EPYC).", "Together these used 8.5 vCPU-hours."]}}